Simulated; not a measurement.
{"formula": "TaTe2", "space_group": "P6_3/mmc", "property": "magnetic ground state among collinear orders", "method": {"name": "r²SCAN+rVV10", "program": "dft", "known_error": "On metals with no moment on V to Ni or in an f shell in our tests, it told rightly whether a magnet has a net moment or is an antiferromagnet in 4 of 7, gave moments to 7 of 18 that have no magnetic order, and made weak magnets' moments several times too large. Its competing phases and elements may have used any of our builds. Put on one zero, their energies agreed within 0.13 meV per atom in nine of ten, but about one magnetic run in fifty ended in another state."}, "notes": ["The moments are spins alone, and a site's is that within a sphere whose radius is about 0.4 of its atom's shortest bond.", "A label such as Ta2 counts that element's sites, in the structure's order.", "The values with spin–orbit coupling rest on a further run, with no atom moved and the spins started along c. All the others leave it out.", "The magnetic orders were compared without spin–orbit coupling, which is strong on Ta, and can change which is lowest.", "r²SCAN+rVV10 can give a metal moments that are too large, or that the real one lacks, and can choose the wrong order."], "caution": "Some of these results are doubtful; see the notes after them.", "structure": {"cell": {"a": 3.696, "c": 27.63}, "sites": [["Ta", "2a", 0, 0, 0], ["Ta", "2b", 0, 0, 0.25], ["Te", "4f", "1/3", "2/3", 0.0651], ["Te", "4f", "1/3", "2/3", 0.6847]], "relaxed_in": "r²SCAN+rVV10", "starting_structure": "a calculated one from the Alexandria database"}, "values": {"magnetic_order": "antiferromagnetic", "kind_of_order_is_decided_in_this_method": true, "net_moment_μB_per_formula_unit": 0.0, "site_moments_μB": {"Ta2": [0.35, -0.35, 0.13, -0.13]}, "with_spin_orbit": {"sizes_of_spin_moments_μB": {"Ta": {"from": 0.02, "to": 0.29}}}, "without_it_on_the_same_k_points": {"sizes_of_spin_moments_μB": {"Ta": {"from": 0.03, "to": 0.35}}}, "list_of_orders": [{"order": "the ground state's order (spins opposed in all of the Ta2–Ta2 pairs at 6.40 Å)", "energy_meV_per_magnetic_atom": -6.6}, {"order": "spins opposed in none of the Ta2–Ta2 pairs at 6.40 Å and all at 13.84 Å (0.4 μB on Ta)", "energy_meV_per_magnetic_atom": -3.6}, {"order": "spins opposed in none of the Ta2–Ta2 pairs at 6.40 Å and half at 13.84 Å (0.4 μB on Ta)", "energy_meV_per_magnetic_atom": -2.7}, {"order": "parallel spins (0.4 μB on Ta)", "energy_meV_per_magnetic_atom": 0}]}, "ground_state": {"method": "r²SCAN+rVV10", "program": "dft", "energy_above_hull_meV_per_atom": 27}, "notes_on_the_results": {"notes": ["By their coarse meshes of k-points, the list's energies can be several meV off.", "The crystal lies 27 meV per atom above another structure of this formula, one from the Materials Project in space group C2/m.", "Spins are parallel out to 3.70 Å, and opposed in all of the Ta2–Ta2 pairs at 6.40 Å and in 2/3 at 7.39 Å. The spins form (100) layers 3.2 Å apart, two up and two down.", "This is the lowest state found from 15 collinear starts. The list's distances and energies, per magnetic atom, are from rougher runs with fewer k-points, on the structure relaxed from parallel spins. With the two compared states relaxed and with the full k-points, this state lies 6.1 meV per magnetic atom below parallel spins. The list leaves out the state without moments, which lies at +33. The atoms that count as magnetic here are 1/4 of the Ta."]}}